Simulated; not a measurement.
{"material": "amorphous SiO₂/largely crystalline HfO₂ with an oxide layer of 75% Ta and 25% Cs", "family": "dipole layers between amorphous silica and largely crystalline hafnia", "design": {"dopant": "Ta", "codopant": "Cs", "share": 25}, "added_cations_1e14_per_cm2": {"Cs": 1.81, "Ta": 5.44}, "method": "Learned potentials made this structure. NEP89 quenched the two films, and PET-MAD relaxed them, and then, with every mass set to 25 u, melted the middle of the stack at 5000 K, held it at 3200 K for 4.5 ps, cooled it to 1400 K in 9 ps and then to 100 K, and relaxed it. r²SCAN at 500 eV (PAW, Γ point, dipole correction) then relaxed it for up to 12 steps, towards 0.12 eV/Å. Atoms tagged 0 stayed where the potentials put them, and those tagged 2 moved as one body. The undoped stacks' and crystalline oxides' values were calculated beforehand in the DFT code, with the same PAW files. A threshold shift is the vacuum step of a blank, which is the same stack with a layer of HfO₂, less this stack's.", "check_against_measurements": "This method missed its check: for six elements, differences between mean shifts were 0.32 V off, where 0.25 was allowed and predicting no change gives 0.44. That supports a large change's direction, and not its size. The other quantities are unchecked. No measured shift was compared for Cs.", "limits": "There is no silicon channel, gate metal or fixed charge, and the layer was put at the interface by hand. The potentials have no explicit long-range electrostatics. PET-MAD's energies favour large dipoles more than r²SCAN's do, so it probably exaggerates differences between layers. The slab's free faces can set its gap. The melt's height is fixed by an assumed volume for each oxide, which the added thickness mostly repeats.", "note": "This is one small glass. Its step scatters from glass to glass by 0.6 to 1.2 V, depending on the layer, so only the mean of many is a prediction. A state's shares are as the DFT code divides it among the atoms, and another division would give other shares.", "zero_of_the_shifts": "The blank only adds HfO₂ to HfO₂, which should shift nothing, yet its vacuum step lies 0.26 ± 0.05 V from that of the stack with no layer, for an unknown cause. So the zero of these shifts is unsure by about that much, and those from the blank were mostly more negative than the measured ones.", "threshold_shift_of_all_cells_V": {"mean": -0.837, "standard_error": 0.093, "cells": 128, "mean_from_the_stack_with_no_layer": -0.572}, "r2SCAN": {"vacuum_step_hafnia_less_silica_eV": -1.919, "slab_gap_eV": 1.974, "highest_filled_state_shares": {"Si": 0.06, "O": 0.94, "Hf": 0.0, "Cs": 0.0, "Ta": 0.0}, "lowest_empty_state_shares": {"Si": 0.01, "O": 0.35, "Hf": 0.09, "Cs": 0.0, "Ta": 0.54}, "threshold_shift_V": 0.678, "largest_force_left_eV_per_angstrom": 0.042, "dopants": {"Cs": {"effective_coordination_number": 9.26, "oxygen_bond_angstrom": 3.304, "share_of_its_oxygens_on_Si": 0.68, "share_of_its_oxygens_on_Hf": 0.32}, "Ta": {"effective_coordination_number": 5.16, "oxygen_bond_angstrom": 1.943, "share_of_its_oxygens_on_Si": 0.52, "share_of_its_oxygens_on_Hf": 0.41}}, "Si_O_Si_bridges": 40, "oxygens_on_one_Si": 16, "O_O_bonds": 0}, "structure_from_the_learned_potentials": {"cell_angstrom": [10.5, 10.5, 30.0], "elements": "Si Si O O O O Si Si O Si Si Si O O Si O O O O O Si Si Si O Si Si O O Si Si O Si O O O O O Si Si O O O O O O O O O O O Si O Si O O O Si O O O Si O O O O O O O O Si Si O O O O O Hf Hf Hf O O O Hf O O O O O Hf O Hf O Hf O O O O Hf O O Hf O Hf Hf Hf O O Hf Hf O Hf O O O O O Hf O O O O O Hf Hf Hf O Hf O Hf O O O O O O Hf O O O O O Hf O Hf O Cs O O O O O O O O Ta O O Ta Ta O Ta O Ta O O Cs Ta O", "tags": "111011101000100000101010100111110001000011100110010010100101111001100101112111111212122221212121122212221112112222121112212121122211112222221121111111111111111111111111", "positions_angstrom": [[2.039, 10.277, 14.925], [8.286, 0.898, 9.413], [2.128, 5.767, 9.821], [2.651, 1.291, 7.444], [0.47, 10.45, 14.627], [8.644, 9.896, 12.589], [6.122, 7.812, 13.996], [8.625, 1.405, 6.334], [10.051, 8.029, 11.444], [2.862, 2.906, 7.374], [1.826, 6.92, 8.727], [10.411, 3.842, 6.284], [5.126, 8.893, 13.278], [6.499, 3.457, 7.607], [7.624, 4.631, 7.652], [4.256, 3.054, 6.453], [7.015, 5.874, 6.828], [8.949, 10.359, 5.912], [1.884, 0.415, 10.58], [7.37, 8.236, 5.786], [10.125, 7.037, 12.727], [3.783, 0.12, 7.481], [2.829, 4.378, 10.25], [3.461, 9.398, 6.45], [8.964, 9.192, 11.163], [7.291, 8.768, 8.992], [8.755, 1.414, 7.977], [8.818, 6.114, 13.071], [8.546, 4.505, 13.162], [8.305, 3.9, 10.396], [8.013, 4.093, 14.612], [3.311, 4.465, 16.161], [2.096, 7.242, 5.581], [6.136, 8.044, 8.102], [7.091, 1.838, 5.848], [2.973, 2.877, 16.585], [9.135, 4.276, 7.197], [0.604, 6.722, 6.068], [6.324, 7.329, 6.638], [3.176, 3.6, 8.832], [3.227, 0.924, 14.72], [3.116, 4.798, 14.569], [9.884, 4.276, 10.509], [7.843, 4.937, 9.215], [9.776, 2.42, 5.702], [7.72, 8.315, 10.489], [1.629, 8.367, 9.437], [1.421, 3.504, 6.867], [3.222, 7.095, 7.904], [7.625, 4.145, 11.864], [3.409, 7.758, 6.426], [8.639, 8.682, 8.033], [3.581, 8.472, 12.861], [4.869, 7.239, 5.917], [5.307, 7.312, 15.358], [10.0, 7.893, 5.803], [8.78, 8.806, 6.384], [5.574, 2.162, 16.061], [7.026, 10.352, 9.24], [7.958, 2.307, 10.169], [0.404, 4.394, 11.775], [4.089, 4.557, 11.35], [1.756, 3.669, 11.27], [5.224, 0.85, 7.257], [3.758, 9.966, 8.942], [10.021, 3.768, 13.003], [3.436, 6.864, 12.951], [0.204, 5.249, 5.448], [0.657, 6.54, 7.685], [2.554, 9.606, 10.065], [5.748, 2.313, 6.735], [9.347, 10.455, 10.208], [3.486, 5.875, 20.6], [5.771, 2.296, 20.778], [7.723, 2.326, 24.547], [7.835, 2.691, 17.042], [7.126, 5.913, 18.774], [4.798, 4.193, 20.418], [4.612, 7.601, 20.473], [2.215, 10.279, 16.583], [6.012, 3.992, 18.871], [2.473, 5.831, 24.541], [10.293, 7.777, 20.316], [10.165, 2.329, 24.49], [8.928, 9.885, 16.455], [7.725, 5.825, 24.542], [2.466, 9.33, 24.544], [10.119, 7.582, 22.533], [8.87, 7.578, 24.12], [1.241, 0.673, 19.016], [6.283, 9.326, 23.02], [0.776, 2.344, 20.917], [8.87, 0.575, 24.122], [0.513, 5.739, 20.802], [7.396, 4.073, 22.73], [6.958, 8.181, 17.65], [9.023, 0.91, 18.497], [3.617, 0.577, 24.12], [4.869, 0.576, 22.535], [7.398, 0.574, 22.734], [1.861, 2.397, 18.282], [4.87, 7.575, 22.533], [3.617, 7.579, 24.117], [3.619, 4.078, 24.122], [10.165, 0.582, 20.397], [5.917, 9.201, 20.891], [0.643, 3.992, 18.812], [1.033, 5.831, 23.014], [8.387, 9.32, 18.441], [6.098, 5.876, 20.829], [6.283, 5.825, 23.019], [7.397, 7.577, 22.732], [4.869, 4.076, 22.537], [10.12, 0.577, 22.534], [0.894, 9.412, 20.926], [10.166, 5.83, 24.487], [2.051, 5.462, 19.207], [6.542, 0.498, 18.968], [10.404, 8.91, 18.419], [2.147, 7.581, 22.726], [2.148, 0.58, 22.728], [3.602, 9.299, 19.847], [6.282, 2.323, 23.02], [7.372, 2.406, 19.17], [1.03, 9.331, 23.015], [8.72, 2.186, 20.654], [4.998, 0.359, 20.178], [10.161, 9.331, 24.489], [1.034, 2.329, 23.017], [2.472, 2.33, 24.546], [8.392, 4.383, 19.395], [8.86, 9.486, 20.419], [8.67, 7.128, 19.279], [7.278, 5.357, 16.861], [4.908, 9.326, 24.487], [8.87, 4.074, 24.117], [4.914, 2.326, 24.494], [4.916, 5.83, 24.493], [7.718, 9.326, 24.552], [2.148, 4.079, 22.73], [5.194, 6.89, 18.67], [9.971, 3.886, 20.489], [10.12, 4.075, 22.532], [1.959, 9.285, 18.459], [2.571, 9.061, 13.989], [4.729, 1.335, 11.738], [2.418, 5.326, 17.209], [3.12, 3.612, 19.464], [7.507, 8.488, 14.459], [3.801, 1.146, 18.391], [0.741, 5.918, 12.31], [4.866, 4.723, 16.484], [10.213, 8.016, 14.028], [5.55, 4.016, 14.079], [9.139, 9.667, 14.416], [5.116, 9.951, 16.554], [1.579, 7.399, 19.253], [9.182, 1.404, 16.526], [4.435, 5.252, 13.14], [8.682, 1.095, 14.724], [5.11, 8.1, 17.02], [0.316, 2.189, 16.783], [6.497, 3.92, 15.837], [3.301, 8.145, 17.389], [6.0, 6.421, 13.131], [10.14, 5.782, 16.166], [4.139, 1.077, 16.442], [3.394, 8.934, 11.346]]}, "structure_after_r2SCAN": {"cell_angstrom": [10.5, 10.5, 30.0], "elements": "Si Si O O O O Si Si O Si Si Si O O Si O O O O O Si Si Si O Si Si O O Si Si O Si O O O O O Si Si O O O O O O O O O O O Si O Si O O O Si O O O Si O O O O O O O O Si Si O O O O O Hf Hf Hf O O O Hf O O O O O Hf O Hf O Hf O O O O Hf O O Hf O Hf Hf Hf O O Hf Hf O Hf O O O O O Hf O O O O O Hf Hf Hf O Hf O Hf O O O O O O Hf O O O O O Hf O Hf O Cs O O O O O O O O Ta O O Ta Ta O Ta O Ta O O Cs Ta O", "tags": "111011101000100000101010100111110001000011100110010010100101111001100101112111111212122221212121122212221112112222121112212121122211112222221121111111111111111111111111", "positions_angstrom": [[1.952, 10.142, 14.734], [8.312, 0.864, 9.404], [2.114, 5.763, 9.82], [2.651, 1.291, 7.444], [0.376, 10.352, 14.522], [8.612, 9.811, 12.482], [6.076, 7.66, 13.817], [8.625, 1.405, 6.334], [10.03, 7.907, 11.373], [2.862, 2.906, 7.374], [1.826, 6.92, 8.727], [10.411, 3.842, 6.284], [5.042, 8.774, 13.228], [6.499, 3.457, 7.607], [7.624, 4.631, 7.652], [4.256, 3.054, 6.453], [7.015, 5.874, 6.828], [8.949, 10.359, 5.912], [1.914, 0.349, 10.666], [7.37, 8.236, 5.786], [10.102, 6.924, 12.662], [3.783, 0.12, 7.481], [2.823, 4.372, 10.215], [3.461, 9.398, 6.45], [8.991, 9.108, 11.078], [7.291, 8.768, 8.992], [8.755, 1.414, 7.977], [8.837, 5.977, 13.086], [8.58, 4.362, 13.117], [8.328, 3.864, 10.353], [8.052, 3.871, 14.542], [3.253, 4.199, 15.937], [2.096, 7.242, 5.581], [6.136, 8.044, 8.102], [7.091, 1.838, 5.848], [2.941, 2.61, 16.361], [9.135, 4.276, 7.197], [0.604, 6.722, 6.068], [6.324, 7.329, 6.638], [3.176, 3.6, 8.832], [3.175, 0.736, 14.495], [3.103, 4.542, 14.352], [9.913, 4.218, 10.455], [7.843, 4.937, 9.215], [9.776, 2.42, 5.702], [7.707, 8.265, 10.462], [1.588, 8.377, 9.391], [1.421, 3.504, 6.867], [3.222, 7.095, 7.904], [7.648, 4.087, 11.817], [3.409, 7.758, 6.426], [8.639, 8.682, 8.033], [3.521, 8.335, 12.752], [4.869, 7.239, 5.917], [5.282, 7.013, 15.142], [10.0, 7.893, 5.803], [8.78, 8.806, 6.384], [5.546, 1.922, 15.8], [7.026, 10.352, 9.24], [7.991, 2.269, 10.158], [0.424, 4.306, 11.728], [4.138, 4.506, 11.221], [1.796, 3.619, 11.24], [5.224, 0.85, 7.257], [3.758, 9.966, 8.942], [10.056, 3.642, 12.939], [3.401, 6.726, 12.889], [0.204, 5.249, 5.448], [0.657, 6.54, 7.685], [2.542, 9.578, 10.051], [5.748, 2.313, 6.735], [9.382, 10.383, 10.145], [3.356, 5.606, 20.362], [5.667, 2.007, 20.518], [7.602, 2.038, 24.288], [7.755, 2.488, 16.897], [7.006, 5.687, 18.57], [4.679, 3.921, 20.164], [4.485, 7.322, 20.216], [2.174, 10.134, 16.391], [5.913, 3.73, 18.646], [2.352, 5.542, 24.282], [10.177, 7.514, 20.053], [10.043, 2.041, 24.231], [8.77, 9.716, 16.3], [7.604, 5.536, 24.283], [2.345, 9.042, 24.286], [9.997, 7.293, 22.274], [8.748, 7.29, 23.861], [1.221, 0.411, 18.803], [6.161, 9.038, 22.761], [0.683, 2.063, 20.674], [8.749, 0.287, 23.863], [0.407, 5.471, 20.559], [7.274, 3.784, 22.471], [6.764, 7.958, 17.535], [8.964, 0.711, 18.316], [3.495, 0.289, 23.861], [4.747, 0.288, 22.276], [7.277, 0.285, 22.475], [1.795, 2.128, 18.024], [4.748, 7.287, 22.274], [3.495, 7.291, 23.858], [3.498, 3.79, 23.863], [10.096, 0.309, 20.138], [5.794, 8.907, 20.626], [0.55, 3.708, 18.587], [0.912, 5.543, 22.755], [8.202, 9.127, 18.26], [5.971, 5.619, 20.578], [6.162, 5.537, 22.76], [7.276, 7.289, 22.473], [4.747, 3.788, 22.278], [9.999, 0.289, 22.275], [0.812, 9.124, 20.67], [10.044, 5.542, 24.228], [1.937, 5.185, 18.958], [6.518, 0.2, 18.744], [10.279, 8.738, 18.219], [2.025, 7.293, 22.467], [2.027, 0.292, 22.47], [3.515, 9.007, 19.525], [6.161, 2.035, 22.761], [7.29, 2.169, 18.98], [0.909, 9.042, 22.756], [8.629, 1.934, 20.45], [4.914, 0.082, 19.888], [10.04, 9.042, 24.23], [0.912, 2.041, 22.758], [2.35, 2.042, 24.287], [8.273, 4.153, 19.212], [8.76, 9.226, 20.214], [8.567, 6.894, 19.016], [7.203, 5.166, 16.683], [4.786, 9.038, 24.228], [8.749, 3.786, 23.858], [4.792, 2.038, 24.235], [4.794, 5.542, 24.234], [7.597, 9.038, 24.294], [2.026, 3.791, 22.471], [5.01, 6.581, 18.412], [9.875, 3.619, 20.24], [9.998, 3.787, 22.273], [1.838, 9.015, 18.192], [2.437, 8.897, 13.821], [4.657, 1.245, 11.607], [2.32, 5.028, 16.973], [3.023, 3.347, 19.218], [7.447, 8.33, 14.304], [3.805, 0.91, 18.165], [0.739, 5.828, 12.275], [4.794, 4.464, 16.317], [10.178, 7.925, 13.947], [5.604, 3.936, 13.926], [9.054, 9.518, 14.284], [5.02, 9.664, 16.31], [1.422, 7.109, 18.933], [9.112, 1.23, 16.354], [4.446, 5.157, 13.0], [8.566, 0.944, 14.58], [4.957, 7.816, 16.781], [0.261, 1.991, 16.583], [6.448, 3.709, 15.667], [3.13, 7.872, 17.047], [5.994, 6.339, 12.867], [10.062, 5.739, 16.059], [4.111, 0.836, 16.203], [3.404, 8.761, 11.229]]}, "run_times": ["melt and quench of 2 cells with the learned potential PET-MAD, 64 runs (168 atoms): 2,110 to 6,771 s each on 4 vCPUs (AMD EPYC, Intel Xeon).", "r²SCAN relaxation, 128 runs (168 atoms): 144 to 1,174 s each on 16 vCPUs (AMD EPYC, Intel Xeon).", "HSE06 single point, 4 runs (168 atoms): 467 to 1,101 s each on 16 vCPUs (AMD EPYC)."]}